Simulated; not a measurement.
{"formula": "AgSbO3", "space_group": "C2/m", "property": "lattice thermal conductivity", "of": {"temperature_K": 300}, "method": {"name": "the phonons' Boltzmann equation with three-phonon, four-phonon and isotope scattering, and wave-like tunnelling between branches, on forces from r²SCAN", "program": "The DFT code, phono3py 4.13 and FourPhonon 1.3, with our own scripts for the force constants", "known_error": "In our test of r²SCAN near 300 K on 44 crystals that are bonded in three dimensions, it lay typically 13% above single crystals' measured values and 50% above polycrystals', and one in ten was off by a factor of 2."}, "notes": ["The crystal is taken as perfectly ordered, and any mixing of its elements on one kind of site, as in a solid solution, would usually lower the conductivity, and greatly if their masses differ widely.", "The conductivity is a mean over directions, for the perfect lattice as it is at 0 K, whether or not that survives to this temperature.", "The force constants were fitted to the forces in 142 randomly displaced supercells, with Born charges found by perturbation theory with r²SCAN.", "The strongest bonds set the cubic forces' share, which says little of a loosely held atom.", "The carriers' medians are weighted by the heat that each mode carries, and that of the free path needn't be the product of the other two. These medians follow whichever modes still carry the heat, so more scattering can raise them.", "The carriers' speed along a direction is only its part that way, and the figures that name no direction are of the mean.", "Branches are counted from the lowest at each wavevector.", "The phonons' mesh has 990 wavevectors, and a listed mode's share of the heat is that of all its equivalent wavevectors together. The modes nearest Γ also stand for the longer waves that the mesh misses, so their shares, and those of the lowest frequencies, depend on the mesh. The four-phonon rates are sampled at random, so the lifetime and share of a mode that is scattered mostly that way can be far off.", "Tunnelling between branches is in the conductivity, and is left out of the shares of the heat and of the medians.", "Wavevectors q are in the reciprocal axes of the conventional cell.", "The values leave out spin–orbit coupling.", "The remaining notes are on the crystal's structure and ground state.", "r²SCAN puts Cu's and Ag's filled d levels too high, so such a compound's gap is typically 0.8 to 1.5 eV too narrow, and can close."], "caution": "Some of these results are doubtful; see the notes after them.", "structure": {"cell": {"a": 5.392, "b": 9.199, "c": 6.249, "beta": 114.16}, "sites": [["Ag", "4i", 0.2124, 0, 0.4089], ["Sb", "4g", 0, 0.3303, 0], ["O", "4i", 0.2931, 0, 0.8045], ["O", "8j", 0.2157, 0.3104, 0.8068]], "relaxed_in": "r²SCAN", "starting_structure": "a calculated one from the Open Quantum Materials Database"}, "values": {"conductivity_W_per_m_K": 2.7, "conductivity_by_axis_W_per_m_K": {"a": 3.8, "b": 2.7, "c": 1.9}, "principal_conductivities_W_per_m_K": [1.4, 2.7, 3.8], "isotopically_pure_conductivity_W_per_m_K": 2.7, "conductivity_in_100_nm_grains_W_per_m_K": 2.1, "conductivity_by_axis_within_one_100_nm_grain_W_per_m_K": {"a": 3.0, "b": 2.2, "c": 1.4}, "frequency_below_which_heat_is_carried_in_100_nm_grains_cm-1": {"50%": 80, "90%": 340}, "percent_of_heat_by_the_lowest_three_branches_in_100_nm_grains": 43, "lattice_thermal_diffusivity_mm2_per_s": 1.2, "isochoric_heat_capacity_MJ_per_m3_K": 2.27, "heat_carriers": {"median_free_path_nm": 11, "median_speed_km_per_s": 2.4, "median_lifetime_ps": 4.6, "percent_of_heat_capacity_that_carries_half_the_heat": 1.4}, "heat_carriers_along_the_best_direction": {"median_speed_km_per_s": 2.1, "median_lifetime_ps": 4.0, "percent_of_heat_capacity_that_carries_half_the_heat": 1.1}, "heat_carriers_along_the_worst_direction": {"median_speed_km_per_s": 2.1, "median_lifetime_ps": 11, "percent_of_heat_capacity_that_carries_half_the_heat": 0.16}, "frequency_below_which_heat_is_carried_cm-1": {"50%": 48, "90%": 304}, "percent_of_heat_by_frequency_cm-1": {"0 to 100": 67, "100 to 200": 12, "200 to 300": 11, "300 to 400": 4, "400 to 500": 1, "500 to 600": 4, "over 600": 1}, "percent_of_heat_by_branch": {"1": 19, "2": 22, "3": 14, "4": 5, "5": 5, "6": 2, "7 to 30": 33}, "modes_that_carry_the_most_heat": [{"branch": 2, "at": "q = (1/11, 0, 0)", "equivalent_wavevectors": 2, "frequency_cm-1": 14, "speed_km_per_s": 2.5, "lifetime_ps": 200, "percent_of_heat": 5.0}, {"branch": 2, "at": "q = (0, 1/5, 0)", "equivalent_wavevectors": 2, "frequency_cm-1": 19, "speed_km_per_s": 2.5, "lifetime_ps": 100, "percent_of_heat": 3.4}, {"branch": 3, "at": "q = (0, 1/5, 0)", "equivalent_wavevectors": 2, "frequency_cm-1": 38, "speed_km_per_s": 5.0, "lifetime_ps": 19, "percent_of_heat": 2.5}, {"branch": 3, "at": "q = (0, 0, 1/9)", "equivalent_wavevectors": 2, "frequency_cm-1": 28, "speed_km_per_s": 4.3, "lifetime_ps": 27, "percent_of_heat": 2.1}, {"branch": 3, "at": "q = (1/11, 0, −1/9)", "equivalent_wavevectors": 2, "frequency_cm-1": 34, "speed_km_per_s": 5.1, "lifetime_ps": 19, "percent_of_heat": 2.0}, {"branch": 1, "at": "q = (1/11, 1/5, −1/9)", "equivalent_wavevectors": 4, "frequency_cm-1": 20, "speed_km_per_s": 3.0, "lifetime_ps": 23, "percent_of_heat": 1.6}, {"branch": 3, "at": "q = (1/11, 0, 0)", "equivalent_wavevectors": 2, "frequency_cm-1": 34, "speed_km_per_s": 5.5, "lifetime_ps": 13, "percent_of_heat": 1.5}, {"branch": 2, "at": "q = (1/11, 1/5, −1/9)", "equivalent_wavevectors": 4, "frequency_cm-1": 25, "speed_km_per_s": 2.5, "lifetime_ps": 27, "percent_of_heat": 1.3}], "heat_capacity_weighted_anharmonic_linewidth_percent_of_frequency": 3.0, "cubic_forces_at_classical_thermal_displacements_percent_of_harmonic": 15, "four_phonon_percent_of_heat_carrying_phonons_scattering": 16, "tunnelling_percent_of_conductivity": 9}, "ground_state": {"method": "r²SCAN", "program": "dft", "energy_above_hull_meV_per_atom": 10, "magnetic_order": "none"}, "notes_on_the_results": {"notes": ["The direction of the lowest principal value lies 2° from the normal to a and b.", "The conductivity would be 19% higher without four-phonon scattering, and 1% lower in the relaxation-time approximation.", "Our own correction for the longest sound waves, which phono3py's mesh samples poorly, gives 11% of the conductivity.", "The grains' walls are taken to scatter every phonon. The conductivity in grains includes 0.24 W/(m K) of tunnelling, which was calculated again with the walls' scattering added to the modes' widths. The values by axis within one grain include tunnelling.", "Tunnelling isn't calculated again for the mean values without four-phonon scattering and with one isotope of each element, but is held at 0.24 W/(m K).", "By the fitted force constants, the lowest optical mode at Γ is 62 cm⁻¹, moving the atoms mostly along b, with 98% of its kinetic energy on Ag; and the lowest mode of the waves that double the cell, at q = (0, 0, 1/2), is 19 cm⁻¹, moving the atoms mostly along b, with 50% of its kinetic energy on Ag, 36% on Sb and 14% on O. Under 40 cm⁻¹ the fit can be off by tens of cm⁻¹, and can hide a weak instability. A mode can be low because its atoms are heavy, so these shares needn't show which atom is held most loosely.", "A separate calculation of its harmonic spectrum, by frozen waves, found no imaginary mode at its own wavevectors.", "The remaining notes are on the crystal's structure and ground state.", "The crystal lies 10 meV per atom above another structure of this formula, a measured one (COD 4336321) in space group Fd-3m."]}, "run_times": {"this_property": ["Drawing of randomly displaced supercells: 1 s on 4 vCPUs (Intel Xeon).", "r²SCAN single point, 68 runs: from 6 s (50 atoms, 2×2×2 k-mesh) to 25 s (50 atoms, 12 k-points) on 16 vCPUs, summing to 12 min.", "r²SCAN single point, 78 runs: from 15 s (30 atoms, 9 k-points) to 45 s (40 atoms, 12 k-points) on 4 vCPUs (Intel Xeon), summing to 35 min.", "r²SCAN DFPT permittivity and Born charges with their ground state (10 atoms, 294 k-points, 900-point k-mesh for the density and further k-points of its own for the field's response): 5.9 min on 16 vCPUs (Intel Xeon).", "phono3py and FourPhonon, phonon Boltzmann transport with three-phonon scattering and randomly sampled four-phonon processes, after a fit of force constants to given forces (10 atoms, 990 three-phonon q-points): 4.0 min on 16 vCPUs (AMD EPYC).", "Together these used 8.3 vCPU-hours."]}}